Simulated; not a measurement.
{"formula": "Cr(BF4)2", "space_group": "C2/c", "property": "surface energy and band edges", "of": {"face": "(1 1 0)", "termination": "F, with 3 F at 0.40 Å beneath it as cut"}, "method": {"name": "r²SCAN+U (U = 1 eV on Cr) on a slab, with HSE06 for the band edges that are marked so", "program": "dft", "known_error": "Magnets with a gap are untested, and on ten faces of other crystals ionisation energies were on average 0.8 eV too low in r²SCAN and 0.4 eV off in HSE06, and up to 1.7 and 1.1 too low. No slab in those tests had a U."}, "notes": ["The slab was started in the crystal's magnetic order, and no other was tried at the face.", "The band edges are the crystal's own, and leave out the face's states in the gap.", "The moments are sizes, for each element's outermost atoms, however deep those lie. Each is within a sphere whose radius is about 0.4 of its atom's shortest bond, so a change in that bond at the face changes the value by that alone.", "The cut breaks 4.0 Cr–F (2.02 Å) bonds per nm², for the two new faces together.", "In the slab's middle, the orbitals that have a U started from the crystal's own filling. Near its faces they went on from a thinner slab's, which had started from that too. The free atoms were slightly shaken. The outer ions' other fillings weren't searched, and one may lie lower.", "The slab is bare and stoichiometric. A learned potential (PET-OMat) chose its cut and starting positions, from which r²SCAN+U relaxed it, with its middle held. A reconstruction may have been missed.", "The remaining notes are on the crystal's structure and ground state.", "In our tests on five chlorides and bromides, the gap in r²SCAN with a U was up to 1.5 eV too narrow. We have tested no fluoride, whose gap may be several eV too narrow.", "r²SCAN+U can choose the wrong magnetic order, or give one to a crystal that really has none."], "caution": "Some of these results are doubtful; see the notes after them.", "values": {"surface_energy_J_per_m2": 0.21, "ionisation_energy_eV": 7.5, "electron_affinity_eV": 5.31, "ionisation_energy_hse06_eV": 8.61, "electron_affinity_hse06_eV": 4.33, "gap_at_face_eV": 1.65, "filled_surface_states_above_valence_top_eV": 0.54, "tensile_surface_stress_averaged_over_directions_N_per_m": -0.1, "outer_atoms_move_out_from_slab_middle_A": {"F": 0.89}, "moment_within_spheres_of_topmost_atoms_μB": {"Cr": 3.16}, "their_moment_within_spheres_in_the_crystal_μB": {"Cr": 3.2}}, "structure": {"cell": {"a": 9.441, "b": 6.618, "c": 9.23, "beta": 112.28}, "sites": [["Cr", "4e", 0, 0.2423, 0.25], ["B", "8f", 0.1963, 0.0189, 0.5624], ["F", "8f", 0.1377, 0.1749, 0.617], ["F", "8f", 0.1431, 0.0323, 0.3941], ["F", "8f", 0.1387, 0.4634, 0.3795], ["F", "8f", 0.1591, 0.1683, 0.1026]], "relaxed_in": "r²SCAN+U (U = 1 eV on Cr)", "starting_structure": "a calculated one from the Alexandria database", "slab": {"atoms": 66, "thickness_A": 15.8, "surface_cell": {"a": 5.76, "b": 9.23, "gamma": 71.9}}}, "ground_state": {"method": "r²SCAN+U", "program": "dft", "energy_above_hull_meV_per_atom": 11, "magnetic_order": "ferromagnetic", "kind_of_order_is_decided_in_this_method": false}, "notes_on_the_results": {"notes": ["Relaxing moves F atoms by up to 2.1 Å, so the values are of a face that has rearranged, and may no longer end as it was cut.", "In HSE06 the crystal and the slab may have their open shells in different states, so its band edges are less sure.", "The remaining notes are on the crystal's structure and ground state.", "The crystal lies 11 meV per atom above another structure of this formula, one from our own calculations in space group C2/m.", "The magnetic order is undecided, since the lowest states are too close to rank with confidence.", "The gap depends on the order: in r²SCAN+U and on the same k-points, another state, with opposed spins and no net moment, has a gap that is 0.08 eV wider."]}, "run_times": {"this_property": ["The learned potential PET-OMat, first guess at the structure, which DFT may not use (22 atoms): 12 s on 4 vCPUs (AMD EPYC).", "The learned potential PET-OMat, screening and relaxations of candidate slabs, 4 runs: from 2.8 min (at most 96 atoms, 1 face) to 8.9 min (at most 96 atoms, 13 faces) on 16 vCPUs, summing to 18 min.", "r²SCAN+U relaxation in a fixed cell, 9 runs (spin-polarised): from 25 s (22 atoms, 60 k-points, 5 steps) to 3.2 min (110 atoms, 6 k-points, cell with vacuum, 7 steps) on 16 vCPUs (AMD EPYC), summing to 11 min.", "r²SCAN+U single point, 12 runs (spin-polarised): from 10 s (22 atoms, 60 k-points) to 2.3 min (110 atoms, 8 k-points, cell with vacuum) on 16 vCPUs (AMD EPYC), summing to 10 min.", "r²SCAN+U single point with band energies, 3 runs (spin-polarised, cell with vacuum): from 1.9 min (66 atoms, 12 k-points, bands at 22 k-points) to 4.7 min (110 atoms, 8 k-points, bands at 17 k-points) on 16 vCPUs (AMD EPYC), summing to 9.7 min.", "r²SCAN+U single point with band energies (22 atoms, 30 k-points, bands at 1 k-point, spin-polarised): 13 s on 4 vCPUs (AMD EPYC).", "HSE06 single point with band energies (22 atoms, 30 k-points, bands at 1 k-point, spin-polarised): 30 s on 16 vCPUs (AMD EPYC).", "HSE06 single point, unfinished (66 atoms, 6 k-points, spin-polarised, cell with vacuum): 13 h on 16 vCPUs (AMD EPYC).", "HSE06 single point, 2 runs (spin-polarised, cell with vacuum): 26 min (44 atoms, 6 k-points) and 49 min (66 atoms, 4 k-points) on 16 vCPUs (AMD EPYC).", "Together these used 233 vCPU-hours.", "These runs were for 3 cuts of its faces together."]}}